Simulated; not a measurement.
{"material": "amorphous Zr₀.₇La₀.₃O₁.₈₅ on 4H-SiC", "family": "amorphous insulators on GaN and silicon carbide", "design": {"channel": "4H-SiC", "host": "Zr", "guest": "La", "share": 0.3, "nitrogen": 0}, "what": "one cell of amorphous Zr₀.₇La₀.₃O₁.₈₅", "formula": "La10Zr24O63", "method": "Quenched from the melt with the learned potential PET-MAD, which also gave the vibrations, and relaxed with its cell in r²SCAN (our DFT code). The gap with vibrations is from one snapshot, so its difference from the gap at rest is noisy. A gap is at Γ. It passes over one filled level for every 20 anions, and up to as many empty ones that are spread over fewer than ten atoms. The optical permittivity is from r²SCAN in VASP.", "check_against_measurements": {"summary": "Barriers for holes were compared with 18 photoemission values from three groups, mostly of simple oxides on GaN. A change of insulator within one group's values was 0.63 eV off, against 1.03 eV for predicting no change, but among the metal oxides alone it was hardly better than predicting no change. Barriers for electrons failed the same check (1.6 eV off, no better than no change), and oxynitrides, the interface's own dipole and the other properties are unchecked.", "properties": {"barrier for holes": {"bar": "missed, with an error in a change of 0.63 eV, where 0.5 was allowed and predicting no change gives 1.03", "least_change_taken_as_resolved": "0.65 eV"}}, "failed": {"barrier for electrons": "an error in a change of 1.63 eV, against a bar of 0.50 and 1.60 for predicting no change"}}, "known_limit": "Against 12 measured cases on GaN and SiC, ten of this method's conduction edges were within about 0.8 eV, as often high as low. MgO's was about 3 eV too low, and that of an oxide of Al and Ti 1.5 eV too high. So a change in the barrier for electrons between insulators was no better than predicting none.", "caveats": ["By our own rule, a cell is partly crystallised if its cations' strongest Bragg peak is over half a perfect crystal's. Glassy ones have 0.15 to 0.4 of it, and some lie between.", "The hybrid's gaps of these glasses can miss those of real films by about 2 eV either way. Silica's is 9.9 eV against a measured 8.9 (Afanas'ev and Stesmans, 2000), and MgO's barriers on GaN are 2.3 eV for holes and 0.1 for electrons, against a measured 1.2 and 2.8 (Supardan and colleagues, 2019)."], "quench_ps": 13.8, "partly_crystallised": false, "density_g_cm3": 5.699, "optical_permittivity_zz": 4.581, "gap_ev": {"r2scan": 4.104, "hse06": 5.182, "dielectric_dependent_pbe0": 5.647, "dielectric_dependent_pbe0_with_vibrations": 5.363}, "cations": {"La": {"anions_around": 7.5, "median_bond_angstrom": 2.487}, "Zr": {"anions_around": 6.292, "median_bond_angstrom": 2.133}}, "largest_force_left_ev_angstrom": 0.061, "structure_from_learned_potential": {"lattice_angstrom": [[11.005, 0.0, 0.0], [0.0, 11.005, 0.0], [0.0, 0.0, 11.005]], "sites_fractional": [["Zr", 0.6818, 0.7008, 0.9781], ["O", 0.6564, 0.298, 0.2257], ["Zr", 0.2393, 0.6362, 0.6461], ["O", 0.4111, 0.7323, 0.6514], ["O", 0.6295, 0.7594, 0.4471], ["O", 0.6547, 0.8146, 0.1318], ["La", 0.4873, 0.9631, 0.1182], ["La", 0.4122, 0.8234, 0.4472], ["Zr", 0.0019, 0.0915, 0.8589], ["Zr", 0.0987, 0.3337, 0.6335], ["Zr", 0.6358, 0.6731, 0.2706], ["Zr", 0.4774, 0.0862, 0.6077], ["Zr", 0.9623, 0.6002, 0.1424], ["O", 0.2538, 0.4417, 0.7183], ["O", 0.3155, 0.3687, 0.2817], ["O", 0.7771, 0.991, 0.3524], ["O", 0.755, 0.36, 0.7477], ["O", 0.9769, 0.9587, 0.9849], ["La", 0.8358, 0.9203, 0.1433], ["O", 0.5935, 0.5101, 0.3311], ["O", 0.4392, 0.3803, 0.9251], ["O", 0.5463, 0.7011, 0.8511], ["O", 0.1001, 0.7401, 0.1588], ["O", 0.6033, 0.5893, 0.0976], ["Zr", 0.2907, 0.7158, 0.1647], ["O", 0.6879, 0.3811, 0.9703], ["Zr", 0.9388, 0.6374, 0.557], ["O", 0.2694, 0.8925, 0.2785], ["O", 0.8725, 0.4255, 0.1093], ["Zr", 0.7285, 0.9077, 0.5228], ["O", 0.9046, 0.2382, 0.9714], ["O", 0.1546, 0.1589, 0.2735], ["O", 0.849, 0.0444, 0.557], ["O", 0.6812, 0.0756, 0.1519], ["O", 0.1942, 0.366, 0.9661], ["Zr", 0.405, 0.8151, 0.8288], ["O", 0.0771, 0.9936, 0.4802], ["O", 0.3392, 0.0886, 0.0612], ["O", 0.0909, 0.5041, 0.5308], ["O", 0.7825, 0.5991, 0.8472], ["Zr", 0.5931, 0.3145, 0.8184], ["O", 0.6321, 0.1621, 0.9329], ["O", 0.3502, 0.9752, 0.7234], ["O", 0.476, 0.2429, 0.4834], ["La", 0.1612, 0.9841, 0.1119], ["O", 0.8626, 0.725, 0.0491], ["O", 0.7377, 0.2358, 0.4581], ["La", 0.9605, 0.764, 0.8584], ["O", 0.7572, 0.8679, 0.8951], ["O", 0.5151, 0.9451, 0.9061], ["Zr", 0.3118, 0.19, 0.3594], ["O", 0.6339, 0.1646, 0.6886], ["O", 0.5674, 0.0068, 0.4582], ["O", 0.326, 0.5592, 0.0814], ["O", 0.072, 0.9358, 0.7664], ["O", 0.9726, 0.2508, 0.5209], ["O", 0.1232, 0.1439, 0.9816], ["Zr", 0.9413, 0.0944, 0.3914], ["O", 0.0058, 0.9551, 0.2703], ["O", 0.8378, 0.101, 0.7806], ["O", 0.8031, 0.5227, 0.5384], ["O", 0.3211, 0.0537, 0.5008], ["Zr", 0.8681, 0.4344, 0.9006], ["O", 0.5331, 0.4504, 0.6901], ["Zr", 0.7516, 0.2366, 0.0749], ["Zr", 0.6722, 0.0103, 0.826], ["Zr", 0.2059, 0.4852, 0.379], ["O", 0.0047, 0.5523, 0.9626], ["La", 0.0636, 0.3006, 0.1272], ["Zr", 0.1129, 0.8345, 0.3721], ["O", 0.2374, 0.31, 0.498], ["La", 0.7974, 0.4176, 0.3432], ["O", 0.061, 0.4783, 0.2628], ["La", 0.4942, 0.4208, 0.1559], ["O", 0.8186, 0.7695, 0.6225], ["La", 0.6388, 0.6296, 0.658], ["O", 0.8148, 0.6211, 0.2623], ["O", 0.3258, 0.8278, 0.0177], ["Zr", 0.8122, 0.2211, 0.6319], ["O", 0.0571, 0.6645, 0.6967], ["O", 0.6058, 0.9307, 0.6684], ["O", 0.3427, 0.5379, 0.5148], ["O", 0.2329, 0.6631, 0.3436], ["O", 0.4614, 0.1281, 0.271], ["O", 0.8894, 0.1982, 0.2402], ["Zr", 0.4019, 0.376, 0.5882], ["O", 0.4196, 0.2339, 0.7165], ["O", 0.9771, 0.7251, 0.4093], ["O", 0.98, 0.358, 0.7621], ["Zr", 0.6381, 0.1367, 0.3328], ["Zr", 0.295, 0.4939, 0.9096], ["La", 0.3076, 0.1892, 0.8932], ["O", 0.2712, 0.6685, 0.8287], ["O", 0.4552, 0.7455, 0.253], ["O", 0.2074, 0.8082, 0.5457], ["O", 0.1403, 0.1608, 0.7172], ["Zr", 0.1808, 0.9891, 0.631]]}, "structure_after_r2scan": {"lattice_angstrom": [[11.136, 0.083, 0.115], [0.083, 10.99, -0.023], [0.115, -0.023, 10.921]], "sites_fractional": [["Zr", 0.6831, 0.7032, 0.9768], ["O", 0.6562, 0.2966, 0.225], ["Zr", 0.2409, 0.6378, 0.6481], ["O", 0.4116, 0.7321, 0.6504], ["O", 0.6292, 0.7582, 0.4483], ["O", 0.6542, 0.8158, 0.1349], ["La", 0.4862, 0.9647, 0.1181], ["La", 0.4136, 0.8258, 0.4482], ["Zr", 0.0005, 0.0915, 0.8589], ["Zr", 0.0963, 0.3338, 0.6318], ["Zr", 0.6364, 0.6731, 0.2711], ["Zr", 0.4766, 0.0874, 0.6087], ["Zr", 0.9649, 0.6016, 0.1412], ["O", 0.2539, 0.4437, 0.7192], ["O", 0.3178, 0.3658, 0.2793], ["O", 0.7782, 0.9909, 0.3524], ["O", 0.7572, 0.3565, 0.75], ["O", 0.9735, 0.9599, 0.9854], ["La", 0.8358, 0.917, 0.1467], ["O", 0.5946, 0.5103, 0.3318], ["O", 0.4376, 0.3811, 0.9253], ["O", 0.5483, 0.7045, 0.8517], ["O", 0.1034, 0.7385, 0.1527], ["O", 0.6056, 0.591, 0.0968], ["Zr", 0.2923, 0.7161, 0.1655], ["O", 0.685, 0.3807, 0.9734], ["Zr", 0.9398, 0.6354, 0.5549], ["O", 0.2667, 0.8915, 0.2774], ["O", 0.8751, 0.429, 0.1073], ["Zr", 0.7286, 0.9058, 0.5212], ["O", 0.9039, 0.2387, 0.9701], ["O", 0.1513, 0.1591, 0.2801], ["O", 0.8477, 0.041, 0.557], ["O", 0.6833, 0.0741, 0.1503], ["O", 0.194, 0.3669, 0.9723], ["Zr", 0.4063, 0.8162, 0.829], ["O", 0.0779, 0.9943, 0.4831], ["O", 0.3344, 0.0912, 0.0672], ["O", 0.0868, 0.4991, 0.5269], ["O", 0.7821, 0.5985, 0.8463], ["Zr", 0.593, 0.3163, 0.8189], ["O", 0.6295, 0.1636, 0.9343], ["O", 0.3501, 0.9771, 0.7249], ["O", 0.4749, 0.2403, 0.4834], ["La", 0.1595, 0.9801, 0.1088], ["O", 0.8611, 0.7245, 0.0494], ["O", 0.7359, 0.2342, 0.4579], ["La", 0.9591, 0.7654, 0.8555], ["O", 0.7562, 0.8685, 0.8957], ["O", 0.5135, 0.9493, 0.9042], ["Zr", 0.3107, 0.1883, 0.3571], ["O", 0.6325, 0.1645, 0.69], ["O", 0.5692, 0.0052, 0.4579], ["O", 0.3297, 0.5593, 0.082], ["O", 0.0755, 0.9355, 0.7679], ["O", 0.9698, 0.2493, 0.5249], ["O", 0.121, 0.1418, 0.9805], ["Zr", 0.943, 0.0938, 0.3918], ["O", 0.0071, 0.9529, 0.2717], ["O", 0.8373, 0.0997, 0.7822], ["O", 0.8051, 0.5225, 0.5369], ["O", 0.3235, 0.0525, 0.5007], ["Zr", 0.8691, 0.4365, 0.9023], ["O", 0.5351, 0.4478, 0.6849], ["Zr", 0.7494, 0.2343, 0.0714], ["Zr", 0.6716, 0.0108, 0.8261], ["Zr", 0.2054, 0.4834, 0.3768], ["O", 0.0041, 0.557, 0.9592], ["La", 0.0601, 0.297, 0.1305], ["Zr", 0.1144, 0.8351, 0.3752], ["O", 0.2391, 0.3097, 0.4979], ["La", 0.795, 0.4164, 0.3421], ["O", 0.0636, 0.4784, 0.2592], ["La", 0.4971, 0.4229, 0.1528], ["O", 0.8179, 0.7675, 0.6216], ["La", 0.6407, 0.628, 0.655], ["O", 0.8143, 0.6221, 0.263], ["O", 0.3277, 0.8295, 0.0172], ["Zr", 0.8078, 0.2171, 0.6309], ["O", 0.0592, 0.6677, 0.691], ["O", 0.6077, 0.9316, 0.6687], ["O", 0.3391, 0.5374, 0.5128], ["O", 0.2306, 0.6615, 0.3416], ["O", 0.4639, 0.1249, 0.2721], ["O", 0.8895, 0.1982, 0.2424], ["Zr", 0.4008, 0.3767, 0.5886], ["O", 0.4189, 0.2346, 0.7175], ["O", 0.9802, 0.7245, 0.4078], ["O", 0.9847, 0.3702, 0.7656], ["Zr", 0.6386, 0.1358, 0.333], ["Zr", 0.2923, 0.4941, 0.9117], ["La", 0.3051, 0.19, 0.8958], ["O", 0.2724, 0.6694, 0.8299], ["O", 0.4548, 0.7447, 0.2534], ["O", 0.2108, 0.8097, 0.5457], ["O", 0.1368, 0.1614, 0.7169], ["Zr", 0.1832, 0.9903, 0.6311]]}, "run_times": ["r²SCAN and HSE06 on the channel's crystal in our DFT code (8 atoms): 8 s on 16 vCPUs (Intel Xeon).", "melt, quench and vibrations of the glass with PET-MAD, 6 runs (97 atoms): 1,274 to 2,112 s each on 4 vCPUs (AMD EPYC, Intel Xeon).", "r²SCAN relaxation of the glass in our DFT code, 6 runs (97 atoms): 145 to 419 s each on 16 vCPUs (AMD EPYC).", "levels of the glass in our DFT code, once with HSE06 and twice with dielectric-dependent PBE0, 6 runs (97 atoms): 240 to 477 s each on 16 vCPUs (AMD EPYC, Intel Xeon).", "melt and quench of the insulator on the channel with PET-MAD, 10 runs (274 atoms): 1,024 to 1,807 s each on 16 vCPUs (AMD EPYC).", "r²SCAN relaxation of the stack in our DFT code, 10 runs (370 atoms): 224 to 749 s each on 16 vCPUs (AMD EPYC, Intel Xeon)."]}